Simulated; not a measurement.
{"subject": "A step of wet etching: the Si–N bond of Si(OH)₃–N(SiH₃)₂, attacked in water by HF, with 3 further water molecules", "context": "The cluster is a free molecule that stands for one site of silicon nitride, with no lattice to hold it. The etchant is met in dilute HF. Clusters and etchants are crossed systematically, so this needn't be a workable etch, and one step's rate isn't a film's etch rate.", "cluster_smiles": "O[Si:1](O)(O)[N:2]([SiH3])[SiH3]", "etchant_smiles": "[FH:3]", "numbered_atoms": "1 is the centre, 2 leaves it, and 3 or an atom like it attacks. Protons on N, O, S and halogens are free to move, so the names are of the starting forms.", "total_charge": 0, "method": {"search": "A learned potential (OrbMol-v2), with a correction for the solvent that we fitted to DFT, searched at random for the complexes, intermediates and saddles, with protons passing directly or by way of the other molecules. It kept only paths on which the named etchant breaks the named bond, though a water may bind the centre too, and which leave the cluster's other bonds whole. So an attack by another of the molecules, on another bond or on a capping group may be faster. Most of that search ran on a quicker network that we taught to copy the potential, which then refined the lowest. All structures are closed shells, so no path by way of radicals, or of the solid's own electrons and holes, was searched.", "structures_and_vibrations": "B3LYP-D4 in PySCF, in a C-PCM continuum of water with SMD's radii (but at least 2 Å for metals), then converged the lowest candidates, followed each saddle downhill to both its ends by relaxations in short steps, and gave the vibrations, by differences of its forces. Its basis is def2-SVP on H to F, and def2-TZVP on heavier atoms without the main groups' f functions, with diffuse functions on N, chalcogens and halogens. Every structure, vibration and energy here is from DFT or beyond. ", "energies": "Final energies are single points by PySCF, in the def2-TZVPD basis with density fitting, in SMD's continuum of water at 25 °C, with SMD18's radii for Br and I and at least 2 Å for each metal. Elements past Kr have def2's scalar-relativistic core potentials, and there is no other relativity, no spin–orbit coupling and no counterpoise correction. The second continuum is C-PCM, with 1.2 times the van der Waals radii (1.32 Å for H, and at least 2.4 Å for metals) and no surface tensions. The values in a vacuum are on the same structures. There most ions with two or more negative charges don't bind their last electrons, which only the basis holds in. CCSD(T) is a composite estimate of its basis limit in a vacuum, with ωB97M-V's solvation energy added: Hartree–Fock in quadruple zeta, MP2's correlation extrapolated from triple and quadruple zeta (both by PySCF), and Psi4's DLPNO-CCSD(T) less its local MP2 in triple zeta, with its normal cut-offs, but for a tight one on pairs and looser ones on triples. The bases are jun-cc-pV(n+d)Z for H, B to F and Al to Cl, cc-pwCVnZ for the d block, and aug-cc-pwCVnZ less its highest diffuse shell for the heavier p block, with core potentials from Cu on. The d block's outer cores and the heavier p block's d shells are correlated, and other cores are frozen. On 14 small reactions of ours, the local approximation was 0.014 eV (0.6% of their mean size) from canonical CCSD(T) on average, and at most 0.04 eV (3%), and bound every complex a little too weakly.", "charges_and_bond_orders": "Charges, Wiberg's bond orders (both in intrinsic atomic orbitals) and frontier levels are ωB97M-V's in SMD. Atoms are numbered by their lines in that point's own structure, and angles are in degrees.", "free_energies": "A free energy adds to each method's energy the zero-point and thermal terms of a rigid rotor and harmonic oscillator, with Grimme's free-rotor entropy for soft modes, at 1 mol/L. Each state is the lowest arrangement that was found for it, with no symmetry number or entropy of conformers, so values are for one bond. Changes of conformer and of hydrogen bonds, the moves of protons away from an intermediate's centre or within the reactants' and products' complexes, and a metal's uptake of water are all taken to be fast.", "barriers_and_rates": "The barrier is the largest rise in free energy along the path, from the separate reactants, their complex, or any intermediate that is reached before that rise's top. B3LYP-D4, with estimated thermal terms, judges which minima off the path are so reached. But where such a minimum seemed deep enough to raise the barrier, and its way in lay within about 30 kJ/mol of that top, ωB97M-V at 25 °C settles it for all methods. Every method's barrier is along the path that is lowest by ωB97M-V, which needn't be its own lowest. Rates are Eyring's, with no tunnelling or recrossing. The continuum is that of pure water at 25 °C at every temperature, which is a rough stand-in for a hot or concentrated bath, and its own entropy is counted in the energy. Bringing molecules together costs a gas's entropy here, so a barrier from the separate reactants probably grows too fast with temperature, by roughly 15 kJ/mol in 100 K, and these rates give no reliable activation energy."}, "known_errors": "These calculations missed their check against measurements, in every method. On 31 measured rates of molecules in water, ωB97M-V's barriers are 13 kJ/mol (17%) off on average, which is over a hundredfold in rate. It orders 49 of 53 clearly different pairs of molecules' rates rightly, but its differences are about as far off as the measured ones are large. Against 19 etch rates of Si, Ge and their compounds, each taken as one site's barrier, it's 27 kJ/mol (30%) off, and orders only 16 of 21 clear pairs rightly, so it doesn't predict selectivities. Its 22 activation energies are 30 kJ/mol (51%) too low on average. No molecule tested an oxidation, fluoride's attack on Si, or any bond of Si or Ge but Si–O, and nothing tested HfO₂, ZrO₂, a low-k film or any III–V compound but AlN. For Si–N bonds, ωB97M-V's barriers are 38 kJ/mol (40%) too low on average against six etch rates of silicon nitride, and they wrongly make it faster than silica in dilute HF. In our own tests, three new searches in place of the one, with an earlier and less thorough way of following them up, moved 102 barriers by 4 kJ/mol (6%) on average, 13 of them by over 10, and by at most 26. Converging and vibrating the structures again in a triple-zeta basis on every atom moved 21 smaller cases' barriers by 1.2 kJ/mol (1.4%) on average, and by at most 4. The forces leave out the grid's response. Adding it, on a finer grid, moved 34 structures' free energies by 0.3 kJ/mol on average (0.4% of a typical barrier), and by at most 3.", "separate_reactants": {"about": "The zero of every level is the cluster alone at 1 mol/L, and the etchant together with its waters at 1 mol/L, each in the continuum.", "cluster": {"centre": "Si2", "centre's_charge": 1.9, "centre's_neighbours": [{"atoms": "Si2–N5", "group": "N(Si)(Si), which leaves", "length_ang": 1.715, "bond_order": 0.74, "charge": -1.35, "hydrogen_bonds_accepted": 0}, {"atoms": "Si2–O1", "group": "OH", "length_ang": 1.641, "bond_order": 0.75, "charge": -0.9, "hydrogen_bonds_accepted": 0, "angle_from_the_leaving_atom": 103}, {"atoms": "Si2–O3", "group": "OH", "length_ang": 1.64, "bond_order": 0.75, "charge": -0.91, "hydrogen_bonds_accepted": 0, "angle_from_the_leaving_atom": 114}, {"atoms": "Si2–O4", "group": "OH", "length_ang": 1.64, "bond_order": 0.75, "charge": -0.91, "hydrogen_bonds_accepted": 0, "angle_from_the_leaving_atom": 114}], "highest_filled_eV": -9.952, "lowest_empty_eV": 0.668}, "etchant_with_its_waters": {"molecules": "HF + 3 H₂O", "highest_filled_eV": -11.694}}, "mechanism": "associative: the centre takes a new group, and the bond breaks afterwards", "lowest_path_found": [{"point": "the reactants' complex", "molecules": "Si₃H₉NO₃ + HF + 3 H₂O", "free_energy_at_25_C_kJ_per_mol": {"ωB97M-V": 19.3, "PBE0-D3(BJ)": 13.9, "r²SCAN-D4": 12.7, "LC-ωPBE-D3(BJ)": 19.3, "CCSD(T)": 23.3, "ωB97M-V in C-PCM": 19.8}, "energy_without_thermal_terms_by_ωB97M-V_kJ_per_mol": -36.5, "centre": "Si2", "centre's_charge": 1.88, "centre's_neighbours": [{"atoms": "Si2–N5", "group": "N(Si)(Si), which leaves", "length_ang": 1.717, "bond_order": 0.74, "charge": -1.35, "hydrogen_bonds_accepted": 0}, {"atoms": "Si2–O1", "group": "OH", "length_ang": 1.658, "bond_order": 0.7, "charge": -0.88, "hydrogen_bonds_accepted": 1, "angle_from_the_leaving_atom": 112}, {"atoms": "Si2–O3", "group": "OH", "length_ang": 1.627, "bond_order": 0.77, "charge": -0.92, "hydrogen_bonds_accepted": 0, "angle_from_the_leaving_atom": 106}, {"atoms": "Si2–O4", "group": "OH", "length_ang": 1.633, "bond_order": 0.78, "charge": -0.93, "hydrogen_bonds_accepted": 0, "angle_from_the_leaving_atom": 109}]}, {"point": "saddle 1", "what": "Between the two ends of its descents, Si2–F8 forms, H21 moves from F8 to O10 and H25 moves from O10 to O11.", "unstable_mode_per_cm": "115i", "that_mode_mostly_changes": ["Si2–F8", "F8–H21"], "free_energy_at_25_C_kJ_per_mol": {"ωB97M-V": 60.7, "PBE0-D3(BJ)": 63.1, "r²SCAN-D4": 55.0, "LC-ωPBE-D3(BJ)": 62.5, "CCSD(T)": 74.9, "ωB97M-V in C-PCM": 76.0}, "energy_without_thermal_terms_by_ωB97M-V_kJ_per_mol": -10.7, "centre": "Si2", "centre's_charge": 1.86, "centre's_neighbours": [{"atoms": "Si2–N5", "group": "N(Si)(Si), which leaves", "length_ang": 1.74, "bond_order": 0.71, "charge": -1.33, "hydrogen_bonds_accepted": 0}, {"atoms": "Si2–O1", "group": "OH", "length_ang": 1.68, "bond_order": 0.68, "charge": -0.88, "hydrogen_bonds_accepted": 1, "angle_from_the_leaving_atom": 121}, {"atoms": "Si2–O3", "group": "OH", "length_ang": 1.663, "bond_order": 0.73, "charge": -0.91, "hydrogen_bonds_accepted": 0, "angle_from_the_leaving_atom": 119}, {"atoms": "Si2–O4", "group": "OH", "length_ang": 1.694, "bond_order": 0.64, "charge": -0.93, "hydrogen_bonds_accepted": 0, "angle_from_the_leaving_atom": 96}, {"atoms": "Si2–F8", "group": "F", "length_ang": 2.057, "bond_order": 0.26, "charge": -0.61, "hydrogen_bonds_accepted": 1, "angle_from_the_leaving_atom": 85}], "other_changing_bonds": [{"atoms": "F8–H21", "length_ang": 1.405, "bond_order": 0.21}, {"atoms": "O10–H21", "length_ang": 1.042, "bond_order": 0.62}, {"atoms": "O10–H25", "length_ang": 1.076, "bond_order": 0.57}, {"atoms": "O11–H25", "length_ang": 1.402, "bond_order": 0.27}]}, {"point": "intermediate 1", "what": "an adduct", "molecules": "Si₃H₉NO₃F⁻ + H₃O⁺ + 2 H₂O", "free_energy_at_25_C_kJ_per_mol": {"ωB97M-V": 42.8, "PBE0-D3(BJ)": 42.6, "r²SCAN-D4": 33.4, "LC-ωPBE-D3(BJ)": 46.1, "CCSD(T)": 49.8, "ωB97M-V in C-PCM": 46.6}, "energy_without_thermal_terms_by_ωB97M-V_kJ_per_mol": -34.4, "centre": "Si2", "centre's_charge": 1.86, "centre's_neighbours": [{"atoms": "Si2–N5", "group": "N(Si)(Si), which leaves", "length_ang": 1.756, "bond_order": 0.7, "charge": -1.33, "hydrogen_bonds_accepted": 0}, {"atoms": "Si2–O1", "group": "OH", "length_ang": 1.695, "bond_order": 0.67, "charge": -0.88, "hydrogen_bonds_accepted": 1, "angle_from_the_leaving_atom": 120}, {"atoms": "Si2–O3", "group": "OH", "length_ang": 1.688, "bond_order": 0.68, "charge": -0.87, "hydrogen_bonds_accepted": 1, "angle_from_the_leaving_atom": 120}, {"atoms": "Si2–O4", "group": "OH", "length_ang": 1.785, "bond_order": 0.51, "charge": -0.83, "hydrogen_bonds_accepted": 1, "angle_from_the_leaving_atom": 93}, {"atoms": "Si2–F8", "group": "F", "length_ang": 1.752, "bond_order": 0.46, "charge": -0.64, "hydrogen_bonds_accepted": 0, "angle_from_the_leaving_atom": 91}]}, {"point": "saddle 2", "what": "Between the two ends of its descents, H23 moves from O9 to N5.", "unstable_mode_per_cm": "1053i", "that_mode_mostly_changes": ["N5–H23", "O9–H23"], "free_energy_at_25_C_kJ_per_mol": {"ωB97M-V": 61.9, "PBE0-D3(BJ)": 59.4, "r²SCAN-D4": 50.7, "LC-ωPBE-D3(BJ)": 61.2, "CCSD(T)": 71.9, "ωB97M-V in C-PCM": 67.1}, "energy_without_thermal_terms_by_ωB97M-V_kJ_per_mol": -8.9, "centre": "Si2", "centre's_charge": 1.87, "centre's_neighbours": [{"atoms": "Si2–N5", "group": "N(Si)(Si), which leaves", "length_ang": 1.838, "bond_order": 0.57, "charge": -1.23, "hydrogen_bonds_accepted": 1}, {"atoms": "Si2–O1", "group": "OH", "length_ang": 1.686, "bond_order": 0.69, "charge": -0.88, "hydrogen_bonds_accepted": 1, "angle_from_the_leaving_atom": 116}, {"atoms": "Si2–O3", "group": "OH", "length_ang": 1.672, "bond_order": 0.73, "charge": -0.91, "hydrogen_bonds_accepted": 0, "angle_from_the_leaving_atom": 121}, {"atoms": "Si2–O4", "group": "OH", "length_ang": 1.755, "bond_order": 0.55, "charge": -0.89, "hydrogen_bonds_accepted": 1, "angle_from_the_leaving_atom": 88}, {"atoms": "Si2–F8", "group": "F", "length_ang": 1.728, "bond_order": 0.47, "charge": -0.63, "hydrogen_bonds_accepted": 0, "angle_from_the_leaving_atom": 89}], "other_changing_bonds": [{"atoms": "N5–H23", "length_ang": 1.32, "bond_order": 0.4}, {"atoms": "O9–H23", "length_ang": 1.218, "bond_order": 0.43}]}, {"point": "intermediate 2", "what": "an adduct", "molecules": "Si₃H₁₀NO₃F + 3 H₂O", "free_energy_at_25_C_kJ_per_mol": {"ωB97M-V": 13.5, "PBE0-D3(BJ)": 21.8, "r²SCAN-D4": 16.1, "LC-ωPBE-D3(BJ)": 17.7, "CCSD(T)": 19.2, "ωB97M-V in C-PCM": 15.4}, "energy_without_thermal_terms_by_ωB97M-V_kJ_per_mol": -60.8, "centre": "Si2", "centre's_charge": 1.9, "centre's_neighbours": [{"atoms": "Si2–N5", "group": "NH(Si)(Si), which leaves", "length_ang": 2.064, "bond_order": 0.36, "charge": -1.11, "hydrogen_bonds_accepted": 0}, {"atoms": "Si2–O1", "group": "OH", "length_ang": 1.679, "bond_order": 0.66, "charge": -0.87, "hydrogen_bonds_accepted": 1, "angle_from_the_leaving_atom": 84}, {"atoms": "Si2–O3", "group": "OH", "length_ang": 1.667, "bond_order": 0.7, "charge": -0.9, "hydrogen_bonds_accepted": 0, "angle_from_the_leaving_atom": 84}, {"atoms": "Si2–O4", "group": "OH", "length_ang": 1.642, "bond_order": 0.76, "charge": -0.93, "hydrogen_bonds_accepted": 0, "angle_from_the_leaving_atom": 93}, {"atoms": "Si2–F8", "group": "F", "length_ang": 1.694, "bond_order": 0.52, "charge": -0.64, "hydrogen_bonds_accepted": 0, "angle_from_the_leaving_atom": 175}]}, {"point": "saddle 3", "what": "Between the two ends of its descents, Si2–N5 breaks.", "unstable_mode_per_cm": "183i", "that_mode_mostly_changes": ["Si2–N5"], "free_energy_at_25_C_kJ_per_mol": {"ωB97M-V": 13.6, "PBE0-D3(BJ)": 22.5, "r²SCAN-D4": 15.5, "LC-ωPBE-D3(BJ)": 20.3, "CCSD(T)": 20.2, "ωB97M-V in C-PCM": 17.1}, "energy_without_thermal_terms_by_ωB97M-V_kJ_per_mol": -57.1, "centre": "Si2", "centre's_charge": 1.93, "centre's_neighbours": [{"atoms": "Si2–N5", "group": "NH(Si)(Si), which leaves", "length_ang": 2.358, "bond_order": 0.22, "charge": -1.13, "hydrogen_bonds_accepted": 0}, {"atoms": "Si2–O1", "group": "OH", "length_ang": 1.623, "bond_order": 0.8, "charge": -0.93, "hydrogen_bonds_accepted": 0, "angle_from_the_leaving_atom": 88}, {"atoms": "Si2–O3", "group": "OH", "length_ang": 1.65, "bond_order": 0.72, "charge": -0.9, "hydrogen_bonds_accepted": 0, "angle_from_the_leaving_atom": 80}, {"atoms": "Si2–O4", "group": "OH", "length_ang": 1.662, "bond_order": 0.69, "charge": -0.87, "hydrogen_bonds_accepted": 1, "angle_from_the_leaving_atom": 80}, {"atoms": "Si2–F8", "group": "F", "length_ang": 1.659, "bond_order": 0.56, "charge": -0.62, "hydrogen_bonds_accepted": 0, "angle_from_the_leaving_atom": 175}]}, {"point": "the products' complex", "molecules": "SiH₃O₃F + Si₂H₇N + 3 H₂O", "free_energy_at_25_C_kJ_per_mol": {"ωB97M-V": -24.8, "PBE0-D3(BJ)": -26.5, "r²SCAN-D4": -30.8, "LC-ωPBE-D3(BJ)": -19.7, "CCSD(T)": -27.0, "ωB97M-V in C-PCM": -21.8}, "energy_without_thermal_terms_by_ωB97M-V_kJ_per_mol": -81.1, "centre": "Si2", "centre's_charge": 1.99, "centre's_neighbours": [{"atoms": "Si2–N5", "group": "NH(Si)(Si), which leaves", "length_ang": 3.772, "bond_order": 0, "charge": -1.17, "hydrogen_bonds_accepted": 1}, {"atoms": "Si2–O1", "group": "OH", "length_ang": 1.623, "bond_order": 0.78, "charge": -0.93, "hydrogen_bonds_accepted": 0}, {"atoms": "Si2–O3", "group": "OH", "length_ang": 1.628, "bond_order": 0.75, "charge": -0.91, "hydrogen_bonds_accepted": 1}, {"atoms": "Si2–O4", "group": "OH", "length_ang": 1.614, "bond_order": 0.8, "charge": -0.94, "hydrogen_bonds_accepted": 0}, {"atoms": "Si2–F8", "group": "F", "length_ang": 1.614, "bond_order": 0.61, "charge": -0.59, "hydrogen_bonds_accepted": 0}], "imaginary_modes_counted_as_real_per_cm": ["22i"]}], "barrier": {"at_25_C_kJ_per_mol": {"ωB97M-V": 61.9, "PBE0-D3(BJ)": 63.1, "r²SCAN-D4": 55.0, "LC-ωPBE-D3(BJ)": 62.5, "CCSD(T)": 74.9, "ωB97M-V in C-PCM": 76.0}, "range_over_the_methods_kJ_per_mol": 21.0, "that_range_as_percent_of_ωB97M-V's_barrier": 34, "by_ωB97M-V_it_runs": "from the separate reactants to saddle 2", "its_parts_by_ωB97M-V_kJ_per_mol": {"energy_in_a_vacuum": -29.4, "the_continuum": 20.5, "zero_point_energy": 11.2, "thermal_enthalpy": -5.4, "minus_T_times_entropy": 65.1}, "the_same_rise_by_the_structures'_B3LYP-D4_kJ_per_mol": 71.3}, "rates": [{"celsius": 25, "barrier_by_ωB97M-V_kJ_per_mol": 61.9, "log10_of_the_rate_per_second_with_1_mol_per_L_of_etchant": {"ωB97M-V": 1.9, "PBE0-D3(BJ)": 1.7, "r²SCAN-D4": 3.2, "LC-ωPBE-D3(BJ)": 1.9, "CCSD(T)": -0.3, "ωB97M-V in C-PCM": -0.5}, "log10_of_the_dilute_rate_constant_from_the_separate_reactants_by_ωB97M-V_L_per_mol_s": 1.9}, {"celsius": 80, "barrier_by_ωB97M-V_kJ_per_mol": 74.0, "log10_of_the_rate_per_second_with_1_mol_per_L_of_etchant": {"ωB97M-V": 1.9, "PBE0-D3(BJ)": 1.8, "r²SCAN-D4": 3.0, "LC-ωPBE-D3(BJ)": 1.9, "CCSD(T)": 0.0, "ωB97M-V in C-PCM": -0.1}}], "net_reaction": {"about": "That bond's reaction with the neutral reagent, between separate molecules in the continuum with no explicit water, each at 1 mol/L but for water, which is pure. Against eight measured equilibria, ωB97M-V's net reactions are 28 kJ/mol (109%) too favourable for the four in which HF replaces a borate's OH, and 6 (47%) off on average for the rest. Against the NBS tables (Wagman et al., J. Phys. Chem. Ref. Data 11, Suppl. 2, 1982), ωB97M-V in SMD hydrates a lone HF 14 kJ/mol (43%) too weakly, and a water 4 kJ/mol (16%) too strongly, which by itself makes the side with HF too high.", "smiles": "F + O[Si](O)(O)N([SiH3])[SiH3] >> O[Si](O)(O)F + [SiH3]N[SiH3]", "free_energy_at_25_C_kJ_per_mol": {"ωB97M-V": -73.8, "PBE0-D3(BJ)": -70.1, "r²SCAN-D4": -79.3, "LC-ωPBE-D3(BJ)": -67.3, "CCSD(T)": -74.5, "ωB97M-V in C-PCM": -73.9}, "energy_without_thermal_terms_by_ωB97M-V_kJ_per_mol": -60.0}, "other_saddles_or_held_points": {"about": "These are the structures' own B3LYP-D4 energies, with no thermal terms, above the reactants' complex. None is on the paths above.", "list": [{"between": ["the reactants' complex", "an adduct"], "is_a_saddle": true, "energy_kJ_per_mol": 52.7, "changing_bonds_ang": ["Si–F 2.14", "F–H 1.31", "O–H 1.08", "O–H 1.04", "O–H 1.50"]}, {"between": ["intermediate 2", "an adduct"], "is_a_saddle": true, "energy_kJ_per_mol": 58.8, "changing_bonds_ang": ["N–H 1.36", "O–H 1.18", "O–H 1.03", "O–H 1.51"]}, {"between": ["the reactants' complex", "intermediate 2"], "is_a_saddle": true, "energy_kJ_per_mol": 61.2, "changing_bonds_ang": ["Si–F 2.52"]}]}, "starts_in_the_search": 9343, "series": ["Si–N(SiH₃)₂, with NH₂ or OH on the centre, in which what changes is the number of OH groups on the centre", "Si(OH)₃ bound to N, in which what changes is the group that leaves", "Si(OH)₃ bound to SiH₃ through a bridge, in which what changes is the bridge", "Si(OH)₃–N(SiH₃)₂ with each etchant"], "structures_ang": {"the separate cluster": ["O 1.370 1.654 0.759", "Si 0.498 1.068 -0.501", "O 1.405 0.837 -1.848", "O -0.605 2.141 -1.068", "N -0.192 -0.372 0.126", "Si 0.093 -0.876 1.779", "Si -1.209 -1.384 -0.876", "H 1.863 2.482 0.658", "H 2.133 0.199 -1.802", "H -1.312 2.427 -0.471", "H 1.529 -1.132 2.041", "H -0.408 0.120 2.756", "H -0.659 -2.144 1.958", "H -0.630 -2.744 -1.007", "H -2.565 -1.513 -0.288", "H -1.310 -0.761 -2.216"], "the reactants' complex": ["O -0.221 1.171 -1.208", "Si -0.626 -0.004 -0.111", "O 0.245 0.323 1.224", "O -0.337 -1.475 -0.759", "N -2.276 0.077 0.358", "Si -3.555 -0.090 -0.818", "Si -2.705 0.258 2.044", "F 1.925 -1.774 -2.141", "O 2.613 -0.931 1.688", "O 3.380 -0.391 -0.885", "O 2.397 2.053 -1.330", "H -0.586 1.121 -2.105", "H 1.095 -0.146 1.407", "H 0.477 -1.610 -1.301", "H -4.312 -1.353 -0.625", "H -2.939 -0.095 -2.167", "H -4.512 1.040 -0.720", "H -4.188 0.202 2.104", "H -2.255 1.557 2.599", "H -2.153 -0.836 2.878", "H 2.602 -1.148 -1.581", "H 3.142 -0.557 2.411", "H 2.535 -1.877 1.891", "H 3.188 -0.589 0.065", "H 3.075 0.551 -1.027", "H 2.558 2.688 -0.616", "H 1.437 1.837 -1.273"], "saddle 1": ["O -1.205 -0.622 -1.594", "Si -1.445 -0.829 0.056", "O -2.183 -2.241 0.530", "O -2.796 0.189 0.150", "N -0.491 0.050 1.215", "Si -0.857 1.730 1.498", "Si 0.714 -0.732 2.197", "F 0.208 -2.041 -0.104", "O -0.144 1.759 -2.451", "O 2.196 -1.300 -1.322", "O 2.198 1.177 -1.310", "H -0.555 -1.221 -1.988", "H -1.593 -3.008 0.537", "H -3.384 0.184 -0.618", "H -2.019 1.953 2.396", "H -1.076 2.479 0.239", "H 0.329 2.334 2.164", "H 0.857 0.077 3.439", "H 2.062 -0.795 1.581", "H 0.302 -2.092 2.617", "H 1.369 -1.634 -0.783", "H -0.594 2.493 -2.004", "H -0.630 0.949 -2.159", "H 2.998 -1.628 -0.878", "H 2.211 -0.225 -1.292", "H 1.328 1.470 -1.713", "H 2.201 1.522 -0.403"], "intermediate 1": ["O -1.128 -1.314 -0.678", "Si 0.261 -0.350 -0.563", "O 1.379 -0.616 0.673", "O -0.605 0.750 0.544", "N 0.555 0.911 -1.749", "Si 0.903 0.467 -3.396", "Si 0.621 2.575 -1.249", "F 1.110 -1.511 -1.564", "O 1.158 -0.810 3.366", "O -1.256 -0.122 2.785", "O -2.309 -2.183 1.636", "H -1.018 -2.069 -1.275", "H 2.087 -1.219 0.404", "H -1.441 1.069 0.173", "H 0.687 1.669 -4.245", "H 2.302 0.024 -3.627", "H -0.019 -0.585 -3.889", "H -0.716 3.184 -1.020", "H 1.273 3.351 -2.336", "H 1.436 2.762 -0.023", "H -0.978 0.311 1.852", "H 1.358 -0.709 2.399", "H 1.677 -0.125 3.815", "H -1.736 -0.971 2.486", "H -0.362 -0.407 3.181", "H -3.275 -2.167 1.554", "H -1.960 -1.914 0.748"], "saddle 2": ["O -1.282 -0.665 -1.569", "Si -0.396 -1.351 -0.310", "O -0.581 -2.942 0.169", "O -1.527 -0.818 0.922", "N 0.870 -0.264 0.461", "Si 0.814 -0.319 2.253", "Si 2.504 -0.268 -0.269", "F 0.782 -1.820 -1.485", "O 0.040 2.070 -0.089", "O -0.264 1.642 -2.695", "O -2.364 1.742 0.948", "H -2.126 -0.296 -1.269", "H -0.053 -3.574 -0.339", "H -2.095 -1.510 1.289", "H 0.420 -1.650 2.751", "H 2.205 -0.061 2.707", "H -0.050 0.753 2.784", "H 2.446 0.192 -1.670", "H 3.291 0.731 0.497", "H 3.167 -1.582 -0.131", "H -0.046 2.068 -1.089", "H -0.900 2.104 0.271", "H 0.436 0.952 0.186", "H -0.591 0.738 -2.472", "H 0.587 1.502 -3.139", "H -2.191 0.763 0.971", "H -3.093 1.862 0.320"], "intermediate 2": ["O -1.000 1.885 0.277", "Si -1.664 0.374 0.584", "O -2.721 -0.323 -0.501", "O -1.048 -0.505 1.827", "N -0.227 -0.304 -0.733", "Si -0.002 0.816 -2.131", "Si -0.505 -2.009 -1.238", "F -2.909 1.010 1.541", "O 1.263 -1.925 1.929", "O 2.492 -0.003 0.454", "O 1.572 2.436 1.203", "H -1.530 2.628 0.604", "H -3.654 -0.255 -0.253", "H -0.227 -1.048 1.769", "H -1.309 1.333 -2.572", "H 0.587 0.005 -3.227", "H 0.946 1.881 -1.763", "H 0.823 -2.586 -1.552", "H -1.338 -2.002 -2.457", "H -1.135 -2.774 -0.146", "H 1.516 2.533 2.166", "H 1.353 -2.812 1.551", "H 1.872 -1.350 1.411", "H 3.236 0.062 -0.163", "H 0.684 -0.272 -0.235", "H 0.644 2.285 0.908", "H 2.283 0.921 0.747"], "saddle 3": ["O 0.907 0.033 -2.060", "Si 1.715 0.667 -0.803", "O 1.599 2.281 -0.482", "O 2.091 -0.359 0.449", "N -0.324 0.711 0.380", "Si -1.370 1.997 -0.254", "Si -0.012 0.740 2.131", "F 3.211 0.693 -1.521", "O -1.560 -0.974 -2.237", "O -1.826 -2.416 0.053", "O 0.816 -2.844 0.583", "H -0.036 -0.272 -2.057", "H 2.325 2.821 -0.831", "H 3.036 -0.561 0.545", "H -1.136 2.210 -1.696", "H -1.084 3.226 0.517", "H -2.789 1.614 -0.047", "H 0.200 -0.637 2.617", "H 1.138 1.616 2.428", "H -1.207 1.304 2.814", "H 0.980 -3.197 1.471", "H -0.725 -0.206 0.149", "H -2.345 -0.437 -2.421", "H -0.882 -2.576 0.314", "H -2.229 -1.965 0.810", "H -1.771 -1.493 -1.418", "H 1.278 -1.976 0.568"], "the products' complex": ["O -0.825 0.340 -1.952", "Si -2.039 0.652 -0.921", "O -1.896 -0.186 0.468", "O -2.289 2.215 -0.605", "N 1.384 -0.924 -0.761", "Si 2.017 0.304 0.309", "Si 2.280 -1.698 -2.043", "F -3.376 0.197 -1.700", "O -0.859 3.379 1.311", "O -1.055 1.093 2.800", "O -0.777 -2.608 0.498", "H 0.731 -1.571 -0.292", "H -1.340 0.563 2.021", "H -1.730 2.684 0.080", "H 1.166 1.518 0.280", "H 3.379 0.663 -0.154", "H 2.070 -0.198 1.704", "H 2.914 -0.641 -2.866", "H 1.331 -2.487 -2.864", "H 3.345 -2.608 -1.544", "H -0.212 0.701 3.075", "H -0.711 -3.006 1.381", "H 0.059 3.489 1.018", "H -1.199 -3.285 -0.056", "H -0.835 2.613 1.939", "H -1.532 -1.113 0.468", "H -0.001 -0.088 -1.594"]}, "run_times": ["search by a learned potential (OrbMol-v2) plus a model of solvation (27 atoms): 625 s on 32 vCPUs (AMD EPYC).", "convergence of saddles, with the descents to their ends, by B3LYP-D4 in C-PCM water, in PySCF, 6 runs (27 atoms): 517 to 762 s each on 8 vCPUs (AMD EPYC, Intel Xeon).", "relaxation of the lowest candidates by B3LYP-D4 in C-PCM water, in PySCF, 4 runs (27 atoms): 438 to 528 s each on 8 vCPUs (AMD EPYC, Intel Xeon).", "vibrations by B3LYP-D4 in C-PCM water, in PySCF, 8 runs (16 to 27 atoms): 222 to 1,216 s each on 16 vCPUs (AMD EPYC, Intel Xeon).", "search by a learned potential (OrbMol-v2) plus a model of solvation, 2 runs (11 to 16 atoms): 198 to 238 s each on 16 vCPUs (AMD EPYC).", "relaxation of the lowest candidates by B3LYP-D4 in C-PCM water, in PySCF, 5 runs (2 to 16 atoms): 12 to 279 s each on 4 vCPUs (AMD EPYC, Intel Xeon).", "vibrations by B3LYP-D4 in C-PCM water, in PySCF, 4 runs (2 to 11 atoms): 7 to 113 s each on 4 vCPUs (AMD EPYC).", "search by a learned potential (OrbMol-v2) plus a model of solvation, 3 runs (2 to 10 atoms): 11 to 142 s each on 4 vCPUs (AMD EPYC).", "def2-TZVPD single points in PySCF, in four functionals in SMD water, and in ωB97M-V also in C-PCM and a vacuum, 12 runs (2 to 27 atoms): 11 to 1,361 s each on 4 vCPUs (AMD EPYC, Intel Xeon)."]}